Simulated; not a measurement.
{"formula": "RbMg4Bi2Sb", "space_group": "P4/mmm", "property": "refractive index and optical absorption", "method": {"name": "r²SCAN with spin–orbit coupling, by independent particles, with the shift that would give HSE06's gap without the coupling, and without excitons, local fields or phonons", "program": "dft", "known_error": "In our tests it missed 15 measured gaps of compounds of Tl, Pb or Bi by 0.4 eV on average, mostly too low, and eight refractive indices were 4% too high."}, "notes": ["Each transition is smeared by 0.1 eV, which limits how well an onset is placed.", "The remaining notes are on the crystal's structure and ground state.", "The ground state's two gaps alone don't show whether spin–orbit coupling has inverted the bands.", "Without spin–orbit coupling, the gap in r²SCAN+rVV10 of a compound of Pb, Bi or Po can be far wider than the real one, as it is in PbTe and Bi₂Te₃.", "With spin–orbit coupling a gap in r²SCAN+rVV10 is usually too narrow, unless the bands are inverted, so it needn't be nearer the real one than the gap without."], "caution": "Some of these results are doubtful; see the notes after them.", "structure": {"cell": {"a": 4.735, "c": 11.234}, "sites": [["Rb", "1a", 0, 0, 0], ["Mg", "4i", 0, 0.5, 0.3381], ["Bi", "2h", 0.5, 0.5, 0.1915], ["Sb", "1b", 0, 0, 0.5]], "relaxed_in": "r²SCAN+rVV10", "starting_structure": "a calculated one from the Open Quantum Materials Database"}, "values": {"refractive_index_at_long_wavelengths": 3.16, "electronic_permittivity": 9.96, "refractive_index_at_589_nm": 3.95, "refractive_index_at_589_nm_by_polarisation": {"across c": 3.91, "along c": 4.05}, "birefringence_at_long_wavelengths": 0.027, "birefringence_at_589_nm": 0.145, "abbe_number": null, "onset_of_direct_absorption_at_1_per_μm_eV": 1.03, "onset_above_band_gap_eV": 0.21, "onset_of_direct_absorption_at_10_per_μm_eV": 2.06, "direct_absorption_at_589_nm_per_μm": 11, "efficiency_of_an_ideal_solar_cell_0.5_μm_thick_by_direct_absorption_percent": 21.6}, "ground_state": {"method": "r²SCAN+rVV10", "program": "dft", "energy_above_hull_meV_per_atom": 0, "magnetic_order": "none"}, "notes_on_the_results": {"notes": ["Every transition is moved up by 0.09 eV, which without the coupling would make the least direct gap 1.27 eV, as in HSE06. The coupling narrows r²SCAN's least direct gap by 0.42 eV, to 0.76 eV, which the shift makes 0.85 eV. It narrows r²SCAN's band gap by 0.40 eV, and the same change turns the 1.21 eV in HSE06 into 0.82 eV.", "Some polarisation reaches 1 per μm at 0.96 eV, and at 1.33 eV all of them do, a spread of 0.36 eV. By axis, it is first reached at 0.96 eV across c and 1.33 eV along c. In between, the strongest absorption falls back to 1.4 per μm, at 1.28 eV.", "Up to 8 eV, the mean ε₂, smoothed by 0.1 eV, has a peak of 23 at 3.6 eV.", "Light of 589 nm lies above the direct gap, so the index there is the real part of a complex one, which we haven't tested and which can change fast with the wavelength. The mean index rises by 0.3512 from 656 to 486 nm, for an Abbe number of 8.4, which doesn't count, since the crystal absorbs at or near those wavelengths.", "Sunlight (AM1.5G) offers 53.5 mA/cm² above the band gap of 0.82 eV, of which a film 500 nm thick on a mirror, with no reflection at its front, absorbs 44.4. With only the radiative loss of a perfect absorber with that gap, a film's efficiency would be 21.6%.", "Without the coupling, by the same functional and shift, absorption would reach 1 per μm at 1.46 eV, which is 0.25 eV above its band gap of 1.21 eV; the spread between polarisations would be 0.26 eV; at 589 nm the absorption would be 3.9 per μm and the index 3.81; a film's efficiency would be 25.2%."]}, "run_times": {"this_property": ["r²SCAN single point, 2 runs (8 atoms): 8 s (32 k-points) and 16 s (144 k-points) on 4 vCPUs (Intel Xeon).", "r²SCAN single point with band energies, 5 runs (8 atoms, 32 k-points): from 7 s (bands at 13 k-points) to 17 s (bands at 34 k-points) on 4 vCPUs (Intel Xeon), summing to 54 s.", "HSE06 single point with band energies (8 atoms, 64 k-points, bands at 3 k-points): 20 s on 16 vCPUs (Intel Xeon).", "r²SCAN+SOC single point with band energies (8 atoms, 32 k-points, with a search for the band edges over many further k-points): 7 s on 16 vCPUs (Intel Xeon).", "r²SCAN+SOC single point with independent-particle optics (8 atoms, 147 k-points, 9,408-point k-mesh for the optics, 184 bands): 12 min on 16 vCPUs (Intel Xeon).", "r²SCAN single point with independent-particle optics (8 atoms, 147 k-points, 9,408-point k-mesh for the optics, 92 bands): 1.9 min on 16 vCPUs (Intel Xeon).", "r²SCAN single point with independent-particle optics (8 atoms, 72 k-points, 92 bands, k·p interpolation between the k-points): 90 s on 4 vCPUs (Intel Xeon).", "Together these used 4.1 vCPU-hours."]}}